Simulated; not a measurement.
{"formula": "Tb3MnB7", "space_group": "Cmcm", "property": "magnetic moments under pressure", "method": {"name": "r²SCAN, from cells of slightly less and more volume with the shape and atoms relaxed, at 0 K", "program": "our DFT code", "known_error": "In our tests of r²SCAN on three strongly magnetic metals, the net moment's fall with pressure was within 12% of the measured one in two of them, but three times too small in YFe₂, and in 29 crystals whose d ln m/d ln V was 1 or more, another meta-GGA found no magnetic order in half, and typically differed by a factor of two in the rest; none of those tests used our PAW files with 4f in the core."}, "notes": ["The remaining notes are on the crystal's structure and ground state.", "Tb is calculated as trivalent, with its 4f electrons held in the core, so their moment and levels are left out. Its PAW file is pslibrary's, regenerated with an added f projector that was set by agreement with VASP.", "r²SCAN can give a metal moments that are too large, or that the real one lacks, and can choose the wrong order."], "caution": "The crystal's structure or ground state is in some doubt; see the notes after the results.", "structure": {"cell": {"a": 3.429, "b": 15.842, "c": 9.376}, "sites": [["Tb", "4c", 0, 0.2436, 0.25], ["Tb", "8f", 0, 0.1053, 0.5605], ["Mn", "4c", 0, 0.0547, 0.25], ["B", "4c", 0, 0.4608, 0.25], ["B", "8f", 0, 0.2725, 0.5333], ["B", "8f", 0, 0.3691, 0.6522], ["B", "8f", 0, 0.478, 0.5982]], "relaxed_in": "r²SCAN", "starting_structure": "a calculated one from the Materials Project"}, "values": {"log_moment_slope_with_log_volume": 2.82, "hydrostatic_bulk_modulus_GPa": 162}, "ground_state": {"method": "r²SCAN", "program": "our DFT code", "energy_above_hull_meV_per_atom": 0, "magnetic_order_without_4f_moments": "antiferromagnetic", "kind_of_order_is_decided_in_this_method": false}, "notes_on_the_results": {"notes": ["With 2% less and more volume (steps of 0.02 in ln V), and the shape and atoms relaxed, in the same magnetic order, the pressure changes by +3.38 and −3.11 GPa, which is a bulk modulus of 162 GPa. Each 1% of volume changes a by 0.33%, b by 0.35% and c by 0.32%.", "The integral of the spin density's size, which is 0.25 μB per atom, changes by −5.56% when squeezed and by +5.72% when stretched, so d ln m/d ln V is 2.82.", "The remaining notes are on the crystal's structure and ground state.", "The magnetic order is undecided, since the lowest states are too close to rank with confidence."]}, "run_times": {"this_property": ["Our DFT code, r²SCAN relaxation in a fixed cell, 6 runs (44 atoms, 168 k-points, spin-polarised): from 2.2 min (4 steps) to 4.5 min (5 steps) on 16 vCPUs (AMD EPYC), summing to 19 min."]}}